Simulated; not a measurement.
{"series": "Ions by the loss of X from RuX3, in the gas", "what_changes": "the ligand X", "about": "These values are gathered from the members' own records, and the series may have further members that aren't given here. A pair of members is compared in the methods that have both. The methods disagree on it if two put it in opposite orders, each by more than any stated margin, and it's otherwise too close to tell if one is within that margin. Signs are counted likewise. A percentage is null where the mean size is within the margin. Agreement between methods doesn't show that they're right.", "quantities": [{"quantity": "the threshold at 0 K of dissociative attachment, with the electron on what is lost, in eV", "methods_and_checks": ["A threshold is the least energy that an electron has to bring for the parts at rest, with no barrier or resonance calculated, and a negative one means that the step gives out energy. Single points in PySCF, in a triple-zeta basis with diffuse functions (quadruple zeta for CCSD(T)), on ωB97X-D3(BJ) structures, with a shared spin–orbit shift and, unless the value is vertical, zero-point energy. A member may never have been made. Each ion has the lowest form that any start reached. Other isomers weren't searched for, and may lie lower. Thresholds of attachment aren't checked against measurements."], "members": [{"member": "e⁻ + RuH3 → RuH2 + H⁻ (X = H)", "ωB97M-V": 1.74, "PBE0-D3(BJ)": 1.84, "r²SCAN-D4": 1.95, "B2GP-PLYP-D3(BJ)": 1.95, "CCSD(T)": 1.85}, {"member": "e⁻ + RuMe3 → RuMe2 + CH3⁻ (X = Me)", "ωB97M-V": 2.35, "PBE0-D3(BJ)": 2.48, "r²SCAN-D4": 2.56, "B2GP-PLYP-D3(BJ)": 2.52, "CCSD(T)": 2.44}, {"member": "e⁻ + RuF3 → RuF2 + F⁻ (X = F)", "ωB97M-V": -0.14, "PBE0-D3(BJ)": -0.05, "r²SCAN-D4": 0.2, "B2GP-PLYP-D3(BJ)": -0.25, "CCSD(T)": -0.24}, {"member": "e⁻ + RuCl3 → RuCl2 + Cl⁻ (X = Cl)", "ωB97M-V": -1.29, "PBE0-D3(BJ)": -1.08, "r²SCAN-D4": -0.78, "B2GP-PLYP-D3(BJ)": -1.09, "CCSD(T)": -1.19}, {"member": "e⁻ + RuBr3 → RuBr2 + Br⁻ (X = Br)", "ωB97M-V": -1.46, "PBE0-D3(BJ)": -1.22, "r²SCAN-D4": -0.94, "B2GP-PLYP-D3(BJ)": -1.13, "CCSD(T)": -1.31}, {"member": "e⁻ + RuI3 → RuI2 + I⁻ (X = I)", "ωB97M-V": -1.57, "PBE0-D3(BJ)": -1.29, "r²SCAN-D4": -1.05, "B2GP-PLYP-D3(BJ)": -1.07, "CCSD(T)": -1.31}, {"member": "e⁻ + Ru(NH2)3 → Ru(NH2)2 + NH2⁻ (X = NH2, amido)", "note": "The quintet of Ru(NH2)2 lies too close to its triplet to be sure of its spin.", "ωB97M-V": 2.6, "PBE0-D3(BJ)": 2.74, "r²SCAN-D4": 2.76, "B2GP-PLYP-D3(BJ)": 2.71, "CCSD(T)": 2.61}, {"member": "e⁻ + Ru(NMe2)3 → Ru(NMe2)2 + NMe2⁻ (X = NMe2, dimethylamido)", "ωB97M-V": 2.49, "PBE0-D3(BJ)": 2.59, "r²SCAN-D4": 2.56, "B2GP-PLYP-D3(BJ)": 2.72}, {"member": "e⁻ + Ru(OH)3 → Ru(OH)2 + OH⁻ (X = OH, hydroxo)", "ωB97M-V": 1.34, "PBE0-D3(BJ)": 1.39, "r²SCAN-D4": 1.58, "B2GP-PLYP-D3(BJ)": 1.3, "CCSD(T)": 1.24}, {"member": "e⁻ + Ru(OMe)3 → Ru(OMe)2 + OCH3⁻ (X = OMe, methoxo)", "ωB97M-V": 1.29, "PBE0-D3(BJ)": 1.28, "r²SCAN-D4": 1.5, "B2GP-PLYP-D3(BJ)": 1.41, "CCSD(T)": 1.36}, {"member": "e⁻ + Ru(O2CH)3 → Ru(O2CH)2 + O2CH⁻ (X = O2CH, formato)", "ωB97M-V": -0.18, "PBE0-D3(BJ)": -0.2, "r²SCAN-D4": 0.11, "B2GP-PLYP-D3(BJ)": -0.21}, {"member": "e⁻ + Ru(OAc)3 → Ru(OAc)2 + OAc⁻ (X = OAc, acetato)", "ωB97M-V": 0.14, "PBE0-D3(BJ)": 0.13, "r²SCAN-D4": 0.42, "B2GP-PLYP-D3(BJ)": 0.12}, {"member": "e⁻ + Ru(acac)3 → Ru(acac)2 + acac⁻ (X = acac, acetylacetonato)", "ωB97M-V": 0.48, "PBE0-D3(BJ)": 0.43, "r²SCAN-D4": 0.67, "B2GP-PLYP-D3(BJ)": 0.52}], "agreement": {"margin": 0.05, "all methods": {"on_each_member's_sign": {"agree": 11, "disagree": 2}, "on_each_pair's_order": {"agree": 71, "disagree": 2, "too_close_to_tell": 5}}, "PBE0-D3(BJ) against ωB97M-V": {"on_each_member's_sign": {"agree": 12, "disagree": 0, "too_close_to_tell": 1}, "on_each_pair's_order": {"agree": 76, "disagree": 0, "too_close_to_tell": 2}, "mean_difference": 0.0962, "mean_absolute_difference_as_percent_of_the_mean_size": 8.4, "mean_absolute_difference_in_changes_between_members_as_percent_of_their_mean_size": 6.9}, "r²SCAN-D4 against ωB97M-V": {"on_each_member's_sign": {"agree": 11, "disagree": 2}, "on_each_pair's_order": {"agree": 75, "disagree": 0, "too_close_to_tell": 3}, "mean_difference": 0.288, "mean_absolute_difference_as_percent_of_the_mean_size": 22.0, "mean_absolute_difference_in_changes_between_members_as_percent_of_their_mean_size": 9.2}, "B2GP-PLYP-D3(BJ) against ωB97M-V": {"on_each_member's_sign": {"agree": 13, "disagree": 0}, "on_each_pair's_order": {"agree": 72, "disagree": 1, "too_close_to_tell": 5}, "mean_difference": 0.132, "mean_absolute_difference_as_percent_of_the_mean_size": 12.4, "mean_absolute_difference_in_changes_between_members_as_percent_of_their_mean_size": 11.0}, "CCSD(T) against ωB97M-V": {"on_each_member's_sign": {"agree": 9, "disagree": 0}, "on_each_pair's_order": {"agree": 34, "disagree": 0, "too_close_to_tell": 2}, "mean_difference": 0.0656, "mean_absolute_difference_as_percent_of_the_mean_size": 7.2, "mean_absolute_difference_in_changes_between_members_as_percent_of_their_mean_size": 6.8}}}, {"quantity": "the threshold at 0 K of dissociative ionisation, in eV", "methods_and_checks": ["A threshold is the least energy that an electron has to bring for the parts at rest, with no barrier or resonance calculated, and a negative one means that the step gives out energy. Single points in PySCF, in a triple-zeta basis with diffuse functions (quadruple zeta for CCSD(T)), on ωB97X-D3(BJ) structures, with a shared spin–orbit shift and, unless the value is vertical, zero-point energy. A member may never have been made. Each ion has the lowest form that any start reached. Other isomers weren't searched for, and may lie lower. The check that follows covers only the members that are marked as within it. On 16 measured thresholds of dissociative ionisation (of halomethanes, three hydrides and three carbonyls), ωB97M-V is off by a mean of 0.25 eV (2.1%), which passes the limit of 3% that was set beforehand, as do its trends."], "members": [{"member": "e⁻ + RuH3 → RuH2⁺ (rearranged) + H + 2 e⁻ (X = H)", "note": "RuH2⁺ has 1 new H–H contact at a bonding distance (0.82 Å). So this value isn't comparable with an intact ion's.", "ωB97M-V": 9.82, "PBE0-D3(BJ)": 9.87, "r²SCAN-D4": 10.31, "B2GP-PLYP-D3(BJ)": 9.8, "CCSD(T)": 9.99}, {"member": "e⁻ + RuMe3 → RuMe2⁺ + CH3 + 2 e⁻ (X = Me)", "ωB97M-V": 9.79, "PBE0-D3(BJ)": 9.67, "r²SCAN-D4": 9.62, "B2GP-PLYP-D3(BJ)": 9.77, "CCSD(T)": 9.8}, {"member": "e⁻ + RuF3 → RuF2⁺ + F + 2 e⁻ (X = F)", "ωB97M-V": 13.48, "PBE0-D3(BJ)": 13.48, "r²SCAN-D4": 13.7, "B2GP-PLYP-D3(BJ)": 13.51, "CCSD(T)": 13.6}, {"member": "e⁻ + RuCl3 → RuCl2⁺ + Cl + 2 e⁻ (X = Cl)", "ωB97M-V": 12.07, "PBE0-D3(BJ)": 12.09, "r²SCAN-D4": 12.22, "B2GP-PLYP-D3(BJ)": 12.06, "CCSD(T)": 12.11}, {"member": "e⁻ + RuBr3 → RuBr2⁺ + Br + 2 e⁻ (X = Br)", "note": "The methods disagree on the spin of RuBr2⁺: the sextet is lower in r²SCAN-D4, by up to 0.02 eV. The relaxed RuBr2⁺ is taken as the quartet in every method.", "ωB97M-V": 11.18, "PBE0-D3(BJ)": 11.29, "r²SCAN-D4": 11.42, "B2GP-PLYP-D3(BJ)": 11.31, "CCSD(T)": 11.29}, {"member": "e⁻ + RuI3 → RuI2⁺ + I + 2 e⁻ (X = I)", "note": "The methods disagree on the spin of RuI2⁺: the quartet is lower in ωB97M-V, by up to 0.16 eV. The relaxed RuI2⁺ is taken as the sextet in every method. The spin–orbit shift, which is only rough for a transition metal's ions, is 0.30 eV for this value.", "ωB97M-V": 10.43, "PBE0-D3(BJ)": 10.42, "r²SCAN-D4": 10.46, "B2GP-PLYP-D3(BJ)": 10.43, "CCSD(T)": 10.37}, {"member": "e⁻ + Ru(NH2)3 → Ru(NH2)2⁺ + NH2 + 2 e⁻ (X = NH2, amido)", "ωB97M-V": 10.58, "PBE0-D3(BJ)": 10.56, "r²SCAN-D4": 10.55, "B2GP-PLYP-D3(BJ)": 10.55, "CCSD(T)": 10.57}, {"member": "e⁻ + Ru(NMe2)3 → Ru(NMe2)2⁺ + NMe2 + 2 e⁻ (X = NMe2, dimethylamido)", "note": "In the reference determinant of B2GP-PLYP-D3(BJ), Ru(NMe2)2⁺ is a mixture of spins (⟨S²⟩ is 0.95, against 0.75 for a pure doublet), which makes B2GP-PLYP-D3(BJ) less sure.", "ωB97M-V": 9.36, "PBE0-D3(BJ)": 9.27, "r²SCAN-D4": 9.17, "B2GP-PLYP-D3(BJ)": 9.42}, {"member": "e⁻ + Ru(OH)3 → Ru(OH)2⁺ + OH + 2 e⁻ (X = OH, hydroxo)", "note": "The doublet of Ru(OH)2⁺ lies too close to its quartet to be sure of its spin.", "ωB97M-V": 11.72, "PBE0-D3(BJ)": 11.58, "r²SCAN-D4": 11.63, "B2GP-PLYP-D3(BJ)": 11.67, "CCSD(T)": 11.76}, {"member": "e⁻ + Ru(OMe)3 → Ru(OMe)2⁺ + OCH3 + 2 e⁻ (X = OMe, methoxo)", "note": "The methods disagree on the spin of Ru(OMe)2⁺: the quartet is lower in r²SCAN-D4, by up to 0.07 eV. The relaxed Ru(OMe)2⁺ is taken as the doublet in every method.", "ωB97M-V": 10.45, "PBE0-D3(BJ)": 10.42, "r²SCAN-D4": 10.52, "B2GP-PLYP-D3(BJ)": 10.33, "CCSD(T)": 10.44}, {"member": "e⁻ + Ru(O2CH)3 → Ru(O2CH)2⁺ + O2CH + 2 e⁻ (X = O2CH, formato)", "ωB97M-V": 12.02, "PBE0-D3(BJ)": 11.66, "r²SCAN-D4": 11.71, "B2GP-PLYP-D3(BJ)": 11.98}, {"member": "e⁻ + Ru(OAc)3 → Ru(OAc)2⁺ + OAc + 2 e⁻ (X = OAc, acetato)", "ωB97M-V": 11.36, "PBE0-D3(BJ)": 10.91, "r²SCAN-D4": 10.89, "B2GP-PLYP-D3(BJ)": 11.13}, {"member": "e⁻ + Ru(acac)3 → Ru(acac)2⁺ + acac + 2 e⁻ (X = acac, acetylacetonato)", "note": "In PBE0-D3(BJ) and r²SCAN-D4, Ru(acac)2⁺ slid away from the electronic state that it started in.", "ωB97M-V": 9.74, "PBE0-D3(BJ)": 9.39, "r²SCAN-D4": 9.52, "B2GP-PLYP-D3(BJ)": 9.75}], "agreement": {"margin": 0.05, "all methods": {"on_each_member's_sign": {"agree": 13, "disagree": 0}, "on_each_pair's_order": {"agree": 71, "disagree": 2, "too_close_to_tell": 5}}, "PBE0-D3(BJ) against ωB97M-V": {"on_each_member's_sign": {"agree": 13, "disagree": 0}, "on_each_pair's_order": {"agree": 73, "disagree": 1, "too_close_to_tell": 4}, "mean_difference": -0.107, "mean_absolute_difference_as_percent_of_the_mean_size": 1.2, "mean_absolute_difference_in_changes_between_members_as_percent_of_their_mean_size": 14.2}, "r²SCAN-D4 against ωB97M-V": {"on_each_member's_sign": {"agree": 13, "disagree": 0}, "on_each_pair's_order": {"agree": 72, "disagree": 1, "too_close_to_tell": 5}, "mean_difference": -0.0215, "mean_absolute_difference_as_percent_of_the_mean_size": 1.9, "mean_absolute_difference_in_changes_between_members_as_percent_of_their_mean_size": 22.2}, "B2GP-PLYP-D3(BJ) against ωB97M-V": {"on_each_member's_sign": {"agree": 13, "disagree": 0}, "on_each_pair's_order": {"agree": 72, "disagree": 1, "too_close_to_tell": 5}, "mean_difference": -0.0223, "mean_absolute_difference_as_percent_of_the_mean_size": 0.5, "mean_absolute_difference_in_changes_between_members_as_percent_of_their_mean_size": 6.7}, "CCSD(T) against ωB97M-V": {"on_each_member's_sign": {"agree": 9, "disagree": 0}, "on_each_pair's_order": {"agree": 34, "disagree": 0, "too_close_to_tell": 2}, "mean_difference": 0.0456, "mean_absolute_difference_as_percent_of_the_mean_size": 0.6, "mean_absolute_difference_in_changes_between_members_as_percent_of_their_mean_size": 6.4}}}, {"quantity": "the threshold at 0 K of dissociative attachment, with the electron on what remains, in eV", "methods_and_checks": ["A threshold is the least energy that an electron has to bring for the parts at rest, with no barrier or resonance calculated, and a negative one means that the step gives out energy. Single points in PySCF, in a triple-zeta basis with diffuse functions (quadruple zeta for CCSD(T)), on ωB97X-D3(BJ) structures, with a shared spin–orbit shift and, unless the value is vertical, zero-point energy. A member may never have been made. Each ion has the lowest form that any start reached. Other isomers weren't searched for, and may lie lower. Thresholds of attachment aren't checked against measurements."], "members": [{"member": "e⁻ + RuH3 → RuH2⁻ + H (X = H)", "ωB97M-V": 1.45, "PBE0-D3(BJ)": 1.55, "r²SCAN-D4": 1.77, "B2GP-PLYP-D3(BJ)": 1.47, "CCSD(T)": 1.5}, {"member": "e⁻ + RuMe3 → RuMe2⁻ + CH3 (X = Me)", "note": "The methods disagree on the spin of RuMe2⁻: the doublet is lower in r²SCAN-D4, by up to 0.07 eV. The relaxed RuMe2⁻ is taken as the quartet in every method.", "ωB97M-V": 1.36, "PBE0-D3(BJ)": 1.6, "r²SCAN-D4": 1.69, "B2GP-PLYP-D3(BJ)": 1.5, "CCSD(T)": 1.36}, {"member": "e⁻ + RuF3 → RuF2⁻ + F (X = F)", "ωB97M-V": 1.18, "PBE0-D3(BJ)": 1.34, "r²SCAN-D4": 1.61, "B2GP-PLYP-D3(BJ)": 1.11, "CCSD(T)": 1.1}, {"member": "e⁻ + RuCl3 → RuCl2⁻ + Cl (X = Cl)", "ωB97M-V": -0.45, "PBE0-D3(BJ)": -0.03, "r²SCAN-D4": 0.32, "B2GP-PLYP-D3(BJ)": -0.26, "CCSD(T)": -0.32}, {"member": "e⁻ + RuBr3 → RuBr2⁻ + Br (X = Br)", "ωB97M-V": -1.13, "PBE0-D3(BJ)": -0.57, "r²SCAN-D4": -0.19, "B2GP-PLYP-D3(BJ)": -0.7, "CCSD(T)": -0.85}, {"member": "e⁻ + RuI3 → RuI2⁻ + I (X = I)", "note": "ωB97M-V is 0.44 eV from CCSD(T) for this value, so the main value is unsure.", "ωB97M-V": -1.8, "PBE0-D3(BJ)": -1.12, "r²SCAN-D4": -0.78, "B2GP-PLYP-D3(BJ)": -1.14, "CCSD(T)": -1.35}, {"member": "e⁻ + Ru(NH2)3 → Ru(NH2)2⁻ + NH2 (X = NH2, amido)", "note": "Ru(NH2)2⁻ keeps 2 imaginary modes, of up to 130i cm⁻¹, which pushing the atoms that way didn't remove.", "ωB97M-V": 2.08, "PBE0-D3(BJ)": 2.27, "r²SCAN-D4": 2.27, "B2GP-PLYP-D3(BJ)": 2.18, "CCSD(T)": 2.02}, {"member": "e⁻ + Ru(NMe2)3 → Ru(NMe2)2⁻ + NMe2 (X = NMe2, dimethylamido)", "note": "The methods disagree on the spin of Ru(NMe2)2⁻: the doublet is lower in B2GP-PLYP-D3(BJ), by up to 0.06 eV. The relaxed Ru(NMe2)2⁻ is taken as the quartet in every method.", "ωB97M-V": 1.98, "PBE0-D3(BJ)": 2.17, "r²SCAN-D4": 2.16, "B2GP-PLYP-D3(BJ)": 2.33}, {"member": "e⁻ + Ru(OH)3 → Ru(OH)2⁻ + OH (X = OH, hydroxo)", "ωB97M-V": 1.47, "PBE0-D3(BJ)": 1.58, "r²SCAN-D4": 1.74, "B2GP-PLYP-D3(BJ)": 1.46, "CCSD(T)": 1.38}, {"member": "e⁻ + Ru(OMe)3 → Ru(OMe)2⁻ + OCH3 (X = OMe, methoxo)", "ωB97M-V": 1.21, "PBE0-D3(BJ)": 1.33, "r²SCAN-D4": 1.54, "B2GP-PLYP-D3(BJ)": 1.41, "CCSD(T)": 1.35}, {"member": "e⁻ + Ru(O2CH)3 → Ru(O2CH)2⁻ + O2CH (X = O2CH, formato)", "note": "The methods disagree on the spin of Ru(O2CH)2⁻: the quartet is lower in PBE0-D3(BJ) and B2GP-PLYP-D3(BJ), by up to 0.06 eV. The relaxed Ru(O2CH)2⁻ is taken as the doublet in every method.", "ωB97M-V": 1.88, "PBE0-D3(BJ)": 1.89, "r²SCAN-D4": 2.03, "B2GP-PLYP-D3(BJ)": 1.94}, {"member": "e⁻ + Ru(OAc)3 → Ru(OAc)2⁻ + OAc (X = OAc, acetato)", "ωB97M-V": 2.22, "PBE0-D3(BJ)": 2.19, "r²SCAN-D4": 2.28, "B2GP-PLYP-D3(BJ)": 2.09}, {"member": "e⁻ + Ru(acac)3 → Ru(acac)2⁻ + acac (X = acac, acetylacetonato)", "ωB97M-V": 2.22, "PBE0-D3(BJ)": 2.09, "r²SCAN-D4": 2.25, "B2GP-PLYP-D3(BJ)": 2.01}], "agreement": {"margin": 0.05, "all methods": {"on_each_member's_sign": {"agree": 12, "disagree": 1}, "on_each_pair's_order": {"agree": 66, "disagree": 6, "too_close_to_tell": 6}}, "PBE0-D3(BJ) against ωB97M-V": {"on_each_member's_sign": {"agree": 12, "disagree": 0, "too_close_to_tell": 1}, "on_each_pair's_order": {"agree": 69, "disagree": 3, "too_close_to_tell": 6}, "mean_difference": 0.202, "mean_absolute_difference_as_percent_of_the_mean_size": 14.4, "mean_absolute_difference_in_changes_between_members_as_percent_of_their_mean_size": 18.4}, "r²SCAN-D4 against ωB97M-V": {"on_each_member's_sign": {"agree": 12, "disagree": 1}, "on_each_pair's_order": {"agree": 72, "disagree": 0, "too_close_to_tell": 6}, "mean_difference": 0.386, "mean_absolute_difference_as_percent_of_the_mean_size": 24.6, "mean_absolute_difference_in_changes_between_members_as_percent_of_their_mean_size": 25.4}, "B2GP-PLYP-D3(BJ) against ωB97M-V": {"on_each_member's_sign": {"agree": 13, "disagree": 0}, "on_each_pair's_order": {"agree": 67, "disagree": 5, "too_close_to_tell": 6}, "mean_difference": 0.133, "mean_absolute_difference_as_percent_of_the_mean_size": 12.6, "mean_absolute_difference_in_changes_between_members_as_percent_of_their_mean_size": 19.6}, "CCSD(T) against ωB97M-V": {"on_each_member's_sign": {"agree": 9, "disagree": 0}, "on_each_pair's_order": {"agree": 31, "disagree": 0, "too_close_to_tell": 5}, "mean_difference": 0.0911, "mean_absolute_difference_as_percent_of_the_mean_size": 10.6, "mean_absolute_difference_in_changes_between_members_as_percent_of_their_mean_size": 13.8}}}]}